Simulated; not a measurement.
{"formula": "TbPO4", "space_group": "I4_1/amd", "property": "relaxed structure and ground state", "method": {"name": "PBE0", "program": "our DFT code", "in_general": "The crystal is relaxed with density functional theory in our DFT code, a plane-wave PAW code, using PBE0, a hybrid functional with a quarter of exact exchange, with spin. DFT starts from a learned potential's guess (PET-MAD or PET-OMat) where that lies near the starting structure, and from the starting structure too where the guess goes far. A few collinear magnetic orders are tried wherever a moment survives, and the relaxation keeps the starting symmetry unless such an order lowers it. All this is at 0 K, for perfectly ordered crystals, without zero-point energy, spin–orbit coupling, a Hubbard U or long-range dispersion forces. Here r²SCAN relaxes each crystal first and searches its magnetic orders. PBE0 then relaxes it again on a coarser k-mesh, and its energy is corrected to the usual mesh by the change that r²SCAN shows between the two. In HSE06, where we tested it, that leaves an error of about 2 meV per atom in an insulator, and up to 20 in a metal. Where both functionals give a crystal no moments and a gap of over 0.15 eV, and r²SCAN shows that the coarser mesh displaces its structure, that is corrected in the same way.", "caveats": ["Holding 4f in the core can leave false steps in formation energy against La and Lu, which keep it in the valence. We haven't measured them in PBE0. A frozen 4f shell overstates the lanthanides' contraction. In our r²SCAN tests against measured cells, insulators' volumes were typically 2% too large with Pr or Nd and 1 to 2% too small with Dy to Tm, against 0.5% too large with Y, La or Lu.", "Our PAW files hold the 4f electrons of Tb in the core, as those of a trivalent ion, so its 4f moments and levels are left out unless a method treats that shell by name."]}, "notes": ["Tb is calculated as trivalent, with its 4f electrons held in the core, so their moment and levels are left out. Its PAW file is pslibrary's, regenerated by Quantum ESPRESSO 7.5's atomic code with an added f projector that was set by agreement with VASP.", "Holding 4f in the core can leave false steps in formation energy against La and Lu, which keep it in the valence. We haven't measured them in PBE0. A frozen 4f shell overstates the lanthanides' contraction. In our r²SCAN tests against measured cells, insulators' volumes were typically 2% too large with Pr or Nd and 1 to 2% too small with Dy to Tm, against 0.5% too large with Y, La or Lu."], "values": {"volume_Å3_per_atom": 12.11, "density_g_per_cm3": 5.8, "band_gap_eV": 8.64, "least_direct_gap_eV": 8.73, "magnetic_order_without_4f_moments": "none"}, "structure": {"origin_choice": 2, "cell": {"a": 6.941, "c": 6.033}, "sites": [["Tb", "4a", 0, 0.75, 0.125], ["P", "4b", 0, 0.25, 0.375], ["O", "16h", 0, 0.0765, 0.2162]], "relaxed_in": "PBE0", "starting_structure": "a measured one from the Crystallography Open Database", "before_relaxation": {"space_group": "I4_1/amd", "origin_choice": 2, "cell": {"a": 6.931, "c": 6.061}, "sites": [["Tb", "4a", 0, 0.75, 0.125], ["P", "4b", 0, 0.25, 0.375], ["O", "16h", 0, 0.0764, 0.2175]]}}, "measured": ["Measured at an unlisted temperature: a = 6.931 Å and c = 6.061 Å (Ni et al., American Mineralogist 80, 21, 1995; COD 9001655). The relaxed volume is 0.2% smaller. In the measured cell, the relaxed fractional coordinates put every atom within 0.01 Å of its measured place."], "notes_on_the_results": {"notes": ["Relaxed TbPO₄: space group I4_1/amd, 12 atoms in the primitive cell, 12.11 Å³ per atom, 5.80 g/cm³", "Neighbours: Tb has 8 O (4 at 2.33 and 4 at 2.39 Å) [distorted TbO₈ triangular dodecahedron]. P has 4 O at 1.54 Å. O has 1 P at 1.54 Å and 2 Tb at 2.33 and 2.39 Å. The shortest Tb–Tb distance is 3.78 Å.", "Formation energy: −3.206 eV per atom, from hcp Tb (space group P6_3/mmc), black P (space group Cmce; measured enthalpies start from red P or else from white P, which lies higher) and O₂ molecules.", "Magnetism: no moments. Tb's 4f moment is left out, since its 4f electrons are held in the core.", "r²SCAN had relaxed the crystal to 12.08 Å³ per atom.", "Band gap (PBE0): 8.64 eV, indirect, from Γ to a point near k = (0.33, 0.33, 0). The least direct gap is 8.73 eV, at Γ. On this structure r²SCAN's gap is 6.66 eV, and its least direct gap is 6.83 eV. Here k is in the reciprocal axes of the conventional cell."]}, "run_times": {"this_calculation": ["Our DFT code, r²SCAN single point, 4 runs (12 atoms): from 5 s (3×3×3 k-mesh) to 14 s (256 k-points) on 4 vCPUs, summing to 39 s.", "Our DFT code, r²SCAN relaxation (12 atoms, 4×4×4 k-mesh, 5 steps): 12 s on 4 vCPUs (Intel Xeon).", "Our DFT code, PBE0 relaxation (12 atoms, 3×3×3 k-mesh, 6 steps): 63 s on 16 vCPUs (Intel Xeon).", "Our DFT code, r²SCAN single point with band energies, 3 runs (12 atoms, 4×4×4 k-mesh): from 6 s (bands at 10 k-points) to 15 s (bands at 61 k-points) on 4 vCPUs (AMD EPYC), summing to 28 s.", "Our DFT code, PBE0 single point with band energies (12 atoms, 32 k-points, bands at 2 k-points): 35 s on 16 vCPUs (AMD EPYC).", "Together these used 31 vCPU-minutes."]}}